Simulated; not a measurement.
{"formula": "CsCoO2", "space_group": "Cmce", "property": "magnetic ordering temperature, exchange couplings and magnons", "method": {"name": "r²SCAN linear response, with a classical Monte Carlo", "program": "The DFT code and UppASD 6.0.2"}, "notes": ["These values belong to the calculated collinear order, which may well not be the real one, and another order would have others.", "The spins are turned slightly, with all the electrons free to relax, and the energy is mapped on E = −Σ J e·e over pairs of unit vectors, so a positive J favours parallel spins.", "The magnons are from linear spin-wave theory without anisotropy.", "The response leaves out the U with which the crystal was relaxed.", "The Curie–Weiss temperature is much rougher than an ordering temperature, and can have the wrong sign where couplings compete.", "A coupling's neighbours are the number of such pairs that an atom of its first site has, on average.", "With the same couplings, quantum spins S would have mean-field and Curie–Weiss temperatures (S + 1)/S times as large as these classical ones.", "An element's sites are numbered as they come in the structure.", "The remaining notes are on the crystal's structure and ground state.", "In our tests on oxides, the gap in r²SCAN with a U missed measured ones by 0.5 eV on average, and was about as often too wide as too narrow.", "r²SCAN+U can choose the wrong magnetic order, or give one to a crystal that really has none."], "caution": "Some of these results are doubtful; see the notes after them.", "structure": {"cell": {"a": 6.128, "b": 12.189, "c": 8.286}, "sites": [["Cs", "8f", 0, 0.1635, 0.073], ["Co", "8f", 0, 0.0485, 0.6481], ["O", "8e", 0.25, 0.4156, 0.25], ["O", "8f", 0, 0.099, 0.4306]], "relaxed_in": "r²SCAN+U (U = 2.3 eV on Co)", "starting_structure": "a calculated one from the Materials Project"}, "values": {"neel_temperature_K": 358, "mean_field_temperature_K": 1080, "curie_weiss_temperature_K": -808, "model_keeps_the_order": true, "magnon_bandwidth_meV": 177, "fastest_magnon_speed_km_per_s": 65, "slowest_magnon_speed_km_per_s": 1.5, "mean_spins_with_what_they_induce_μB": {"Co": 3.61}, "chief_couplings": [{"pair": "Co–Co", "distance_Å": 2.72, "neighbours": 1, "spins": "parallel", "J_meV": 32.5}, {"pair": "Co–Co", "distance_Å": 3.5, "neighbours": 2, "spins": "opposed", "J_meV": -113.4}, {"pair": "Co–Co", "distance_Å": 5.29, "neighbours": 4, "spins": "opposed", "J_meV": -4.3}, {"pair": "Co–Co", "distance_Å": 8.27, "neighbours": 2, "spins": "parallel", "J_meV": 0.05}]}, "measured": ["The measured magnetic order is antiferromagnetic, with ferromagnetic Co–Co dimers antiparallel to their neighbours, at 300 K, by neutron powder diffraction (Ali et al., arXiv:1410.3686, 2014).", "The measured Néel temperature is 423.7 K, by muon-spin relaxation (Ali et al., Physical Review B, 2015).", "A real order can be non-collinear, or repeat over a longer distance than any of the few arrangements that are calculated."], "ground_state": {"method": "r²SCAN+U", "program": "dft", "energy_above_hull_meV_per_atom": 0, "magnetic_order": "antiferromagnetic"}, "notes_on_the_results": {"notes": ["In this calculation it is an insulator. The moment on O2 (0.44 μB) counts as induced, and not as a spin. Induced moments are by Hirshfeld's partitioning.", "All of one atom's couplings add up to: Co +280 meV. In such a sum each counts as positive where it favours this order. The model fades them out between 7 and 14 Å, and each sum is of the faded ones, though the chief couplings are given whole. In the model, parallel spins lie 244 meV per spin above this order, with the structure held.", "In the model this order is stable against every small turn, so no spiral, canting or other order lies lower.", "In one direction its order has next to no stiffness, since its layers or chains are hardly coupled or since couplings cancel, and a lone layer or chain of such spins never quite orders. So the Monte Carlo's figure is only an estimate: the temperature at which the order spreads across the finite sample that was simulated, or across one of its layers. Whether and where the real crystal orders would depend on its anisotropy and on quantum fluctuations, which are left out.", "The response is on a k-mesh of 90 points, with a smearing of 0.05 eV."]}, "run_times": {"this_property": ["r²SCAN single point (16 atoms, 48 k-points, spin-polarised, light settings): 26 s on 16 vCPUs (AMD EPYC).", "r²SCAN single point with exchange couplings (16 atoms, 90 k-points, spin-polarised): 6.3 min on 16 vCPUs (Intel Xeon).", "UppASD, classical Heisenberg Monte Carlo temperature scan with the model's ground state and spin waves (4 spins and 304 couplings per cell, supercells of some thousands of spins): 3.4 min on 2 vCPUs (AMD EPYC).", "Together these used 1.9 vCPU-hours."]}}